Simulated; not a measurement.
{"formula": "Sr3Ir4Sn4", "space_group": "I-43m", "property": "electron–phonon coupling and superconductivity", "method": {"name": "Harmonic phonons and their coupling to the electrons by linear response in PBEsol, with spin–orbit coupling, and then the isotropic Eliashberg equations, with an assumed μ* of 0.13, the conventional value (arXiv:cond-mat/9604124), which we take at the phonons' root mean square energy", "program": "dft", "known_error": "In our tests on 11 heavy superconductors it gave 0.4 to 3.4 times the measured transition temperatures, and typically 0.8 times."}, "notes": ["The mesh of phonons stands for a supercell 14 Å wide. The electrons' smearing of 0.4 eV, with which the phonons were calculated, can hide a weak charge-density wave. For the sums over the Fermi surface, the phonons and their coupling were interpolated onto a much denser mesh.", "Our own script gets the gap at 0 K, which is Δ and not 2Δ, from the isotropic transition by Mitrović's fit, the coherence length from that gap, and the penetration depth from λ and the plasma energy, as means over directions for a crystal without defects.", "It's in PBEsol since the DFT code's linear response in r²SCAN doesn't take spin–orbit coupling."], "caution": "Some of these results are doubtful; see the notes after them.", "values": {"electron_phonon_coupling_lambda": 0.64, "lambda_by_the_element_that_moves": {"Sr": 0.2, "Ir": 0.23, "Sn": 0.2}, "three_lowest_branches_share_of_lambda_percent": 14, "most_strongly_coupled_share_of_the_zone_that_gives_half_of_lambda_percent": 47, "superconducting_temperature_K": 2.4, "superconducting_temperature_at_other_mu_star_K": {"0.10": 3.4, "0.16": 1.6}, "superconducting_temperature_anisotropic_K": 2.4, "superconducting_temperature_by_mcmillans_formula_K": 2.6, "superconducting_temperature_by_allen_and_dynes_formula_K": 2.7, "superconducting_gap_meV": 0.36, "gap_spread_percent": 21, "london_penetration_depth_nm": 130, "coherence_length_nm": 70, "sommerfeld_coefficient_with_phonon_enhancement_mJ_per_K2_per_mol_of_formula_units": 38, "states_of_both_spins_at_fermi_level_per_eV_per_atom": 0.9, "plasma_energy_eV": 2.0, "root_mean_square_fermi_speed_1e6_m_per_s": 0.2, "coupling_weighted_logarithmic_mean_phonon_energy_meV": 11, "coupling_weighted_root_mean_square_phonon_energy_meV": 14, "lambda_times_mean_square_phonon_energy_meV2": 120, "phonon_energy_below_which_half_of_lambda_lies_meV": 12, "highest_phonon_energy_meV": 30}, "structure": {"cell": {"a": 8.113}, "sites": [["Sr", "6b", 0, 0.5, 0.5], ["Ir", "8c", 0.1248, 0.1248, 0.1248], ["Sn", "8c", 0.3074, 0.3074, 0.3074]], "relaxed_in": "r²SCAN", "starting_structure": "a calculated one from the Materials Project"}, "ground_state": {"method": "r²SCAN", "program": "dft", "energy_above_hull_meV_per_atom": 0, "magnetic_order": "none"}, "notes_on_the_results": {"notes": ["The values aren't for the structure given, but for the one to which it relaxes again in PBEsol without spin–orbit coupling, where its volume is 1.7% smaller.", "The density of states is averaged over much less than 0.1 eV, and a mean over that range differs from it.", "The anisotropic transition temperature is from equations that let the gap vary over the Fermi surface, and follow the density of states away from the Fermi level. At a quarter of that temperature, the middle 90% of the states at the Fermi level have gaps of 0.33 to 0.41 meV, a spread of 21% of their mean.", "With an eighth of the points on the mesh for the Fermi surface, λ comes out 13% lower, and the transition 1.0 K lower. The density of states on the mesh for the Fermi surface is 9% above the converged one, so λ is probably about as much too high. The figure that is given for the states at the Fermi level is the converged one, and not the mesh's. There were 2 runs, in which the phonons' mesh, the k-points and the Fermi surface's mesh stood for supercells of the following widths. At 14, 28 and 84 Å, the Fermi surface wasn't well resolved, and λ was 0.63. The run at 14, 28 and 112 Å gave this result. The phonons' own mesh wasn't refined.", "The Fermi level lies on a narrow peak, where the density of states is 69% above its mean over about 0.2 eV either way. The smeared phonons don't feel that peak, and scattering would wash it out, so λ may be too high."]}, "run_times": {"this_property": ["PBEsol single point, 2 runs (11 atoms): 8 s (32 k-points) and 14 s (7×7×7 k-mesh) on 4 vCPUs (AMD EPYC).", "PBEsol relaxation (11 atoms, 6×6×6 k-mesh, 4 steps): 15 s on 4 vCPUs (AMD EPYC).", "PBEsol+SOC DFPT electron–phonon coupling with its ground state, Boltzmann resistivity and Eliashberg equations, 2 runs (11 atoms, 4×4×4 k-mesh, 2×2×2 q-mesh): 2.7 h (16×16×16 fine k- and q-mesh) and 6.7 h (12×12×12 fine k- and q-mesh) on 60 vCPUs.", "Together these used 561 vCPU-hours."]}}